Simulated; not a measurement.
{"formula": "Ba2MgIn2Bi4", "space_group": "C2/m", "property": "band gap", "method": {"name": "HSE06, without phonons or spin–orbit coupling, but for the values that name the coupling", "program": "dft", "known_error": "In our tests HSE06 closed several narrow gaps, of up to 0.3 eV, and an optical one of 0.75 eV. A zero can also be false where the real crystal has a lower symmetry."}, "values": {"band_gap_eV": 0.0, "band_gap_with_spin_orbit_eV": 0.0}, "structure": {"cell": {"a": 17.129, "b": 5.218, "c": 7.186, "beta": 110.75}, "sites": [["Ba", "4i", 0.1325, 0, 0.6167], ["Mg", "2a", 0, 0, 0], ["In", "4i", 0.3356, 0, 0.0021], ["Bi", "4i", 0.2014, 0, 0.2081], ["Bi", "4i", 0.4886, 0, 0.7321]], "relaxed_in": "r²SCAN+rVV10", "starting_structure": "a calculated one from the Alexandria database"}, "ground_state": {"method": "r²SCAN+rVV10", "program": "dft", "energy_above_hull_meV_per_atom": 45, "band_gap_eV": 0.0, "band_gap_with_spin_orbit_eV": 0.0, "magnetic_order": "none"}, "notes_on_the_results": {"notes": ["When HSE06 is made self-consistent with spin–orbit coupling, there is still no gap."]}, "run_times": {"this_property": ["HSE06 single point with band energies (9 atoms, 48 k-points, bands at 7 k-points): 31 s on 16 vCPUs (AMD EPYC).", "r²SCAN+SOC single point with band energies (9 atoms, 120 k-points, with a search for the band edges over many further k-points): 20 s on 16 vCPUs (AMD EPYC).", "HSE06+SOC single point with band energies (9 atoms, 48 k-points, bands at 4 k-points): 2.3 min on 32 vCPUs (AMD EPYC).", "r²SCAN single point (9 atoms, 36 k-points): 7 s on 4 vCPUs (AMD EPYC).", "r²SCAN single point (9 atoms, 320 k-points): 12 s on 16 vCPUs (AMD EPYC).", "r²SCAN single point with band energies (9 atoms, 160 k-points, bands at 241 k-points): 15 s on 16 vCPUs (AMD EPYC).", "Together these used 95 vCPU-minutes."]}}